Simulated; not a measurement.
{"formula": "Pt2Cu5", "space_group": "C2/m", "property": "orbital make-up of the electronic states", "method": {"name": "r²SCAN, with Löwdin's projections of the states", "program": "our DFT code", "known_error": "In our tests on 61 crystals, our DFT code and VASP agreed within 0.05 eV on a centre and 1 point on a share nine times in ten, but another choice of orbitals often changes a share by 10 to 60% of itself, and typically moves a centre by 0.1 eV, or by 0.3 for an early metal's d and 0.7 for a metal's p."}, "notes": ["Our DFT code projects the states on free atoms' orbitals, made orthogonal by Löwdin's method, and our own script averages over energy, so counts and shares are approximate.", "A shell's centre is the mean energy of the middle 80% of its filled states, over all its element's atoms, and its marks are the means around their 10% and 90% points. Its count includes its share of the bonds, so a formally empty shell has one too.", "Energies are from the Fermi level, and states are counted down to −12 eV. A shell may have gaps between its marks, so its centre is a mean and needn't be a level. Weight in a distant band can pull a mark far out, and the centre too.", "Densities of states are of both spins, and are converged to about 5%, except beside narrow peaks and in dips. Those at the Fermi level are averaged over about 0.1 eV, so beside a steep edge they take in its tail.", "These states are calculated without spin–orbit coupling, which would split Pt 5d."], "caution": "Some of these results are doubtful; see the notes after them.", "structure": {"cell": {"a": 8.175, "b": 3.787, "c": 5.789, "beta": 98.26}, "sites": [["Pt", "4i", 0.2908, 0, 0.8468], ["Cu", "2a", 0, 0, 0], ["Cu", "4i", 0.1373, 0, 0.429], ["Cu", "4i", 0.4248, 0, 0.2959]], "relaxed_in": "r²SCAN", "starting_structure": "a calculated one from the Alexandria database"}, "values": {"filled_shells": {"Pt 5d": {"electrons_per_atom": 9.2, "centre_eV": -3.24, "lower_mark_eV": -5.5, "upper_mark_eV": -0.8}, "Cu 3d": {"electrons_per_atom": 9.8, "centre_eV": -2.72, "lower_mark_eV": -4.5, "upper_mark_eV": -1.3}}, "states_at_the_fermi_level_per_eV_per_atom": 0.31, "mean_states_per_eV_per_atom_in_ranges_from_the_fermi_level": {"−1.5 to 0 eV": 1.11, "−0.3 to 0 eV": 0.34, "0 to 0.3 eV": 0.33, "0 to 1.5 eV": 0.3}, "shares_at_the_fermi_level_percent": {"Pt 5d": 31, "Cu 3d": 27, "the rest": 42}, "states_at_the_fermi_level_per_eV_per_atom_of_its_element": {"Pt 5d": 0.34, "Cu 3d": 0.12}}, "ground_state": {"method": "r²SCAN", "program": "our DFT code", "energy_above_hull_meV_per_atom": 35, "magnetic_order": "none"}, "notes_on_the_results": {"notes": ["Within 1.5 eV of the Fermi level the density of states, per eV and atom and averaged over about 0.1 eV, is highest (1.97) at the lower end of that range. Within 1.5 eV of the Fermi level it is lowest (0.26) at the upper end of that range.", "The rest of the states lies in shells that aren't named, such as most elements' outer s, or in no orbital, as between the atoms. At the Fermi level it is so large that the named shells are a poor description. Most metals' empty p shells aren't projected on, so their neighbours' counts and shares take in part of that weight."]}, "run_times": {"this_property": ["Our DFT code, r²SCAN single point with density of states (7 atoms, 600 k-points, 4,332-point k-mesh for the density of states): 37 s on 16 vCPUs (AMD EPYC)."]}}